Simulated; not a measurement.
{"formula": "NaTlSrI4", "space_group": "Imma", "property": "Bader charges", "method": {"name": "r²SCAN+rVV10, with Bader's analysis of the density", "program": "our DFT code", "known_error": "In our tests on over 100 crystals, our DFT code's and VASP's mean charges of an element differed by 0.01 e in the median, and by about 0.3 e at most, in perchlorates, where our DFT code's match a calculation with all the electrons."}, "notes": ["A Bader charge is not an oxidation state: in a salt it's usually smaller, and in an alloy it also counts how the atoms share the space.", "Our own script averages the atoms' charges, and gives any maximum of the density on a bond between two like atoms of a non-metal or metalloid to those atoms.", "The values leave out spin–orbit coupling.", "The remaining notes are on the crystal's structure and ground state.", "Without spin–orbit coupling, the gap in r²SCAN+rVV10 of a halide of Tl or Pb is typically about 10% too narrow.", "With spin–orbit coupling a gap in r²SCAN+rVV10 is usually too narrow, so it needn't be nearer the real one than the gap without."], "caution": "The crystal's structure or ground state is in some doubt; see the notes after the results.", "structure": {"cell": {"a": 10.726, "b": 10.426, "c": 10.404}, "sites": [["Na", "4c", 0.25, 0.25, 0.25], ["Tl", "4e", 0, 0.25, 0.5996], ["Sr", "4a", 0, 0, 0], ["I", "8h", 0, 0.0611, 0.3022], ["I", "8i", 0.1884, 0.25, -0.0455]], "relaxed_in": "r²SCAN+rVV10", "starting_structure": "a calculated one from the Alexandria database"}, "values": {"mean_charges_e": {"Na": 0.87, "Tl": 0.62, "Sr": 1.55, "I": -0.76}, "mean_basin_volumes_Å3": {"Na": 11.0, "Tl": 32.6, "Sr": 21.0, "I": 56.0}}, "ground_state": {"method": "r²SCAN+rVV10", "program": "our DFT code", "energy_above_hull_meV_per_atom": 53, "magnetic_order": "none"}, "notes_on_the_results": {"notes": ["The remaining notes are on the crystal's structure and ground state.", "The crystal's relaxation moved far from the starting structure."]}, "run_times": {"this_property": ["Our DFT code, r²SCAN+rVV10 single point with Bader charges (14 atoms, 72 k-points): 54 s on 4 vCPUs (Intel Xeon)."]}}